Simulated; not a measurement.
{"formula": "CaNi2SiP", "space_group": "P4/nmm", "property": "optical response and colour of a metal", "method": {"name": "r²SCAN", "program": "dft", "known_error": "In our tests on 21 metals, its reflectance near 633 nm missed the measured one by 4 percentage points in the median, but by 19 to 28 in copper, TiN and AuAl₂, and in an earlier test by 38 in VN."}, "notes": ["The spectrum is that of independent particles, without local fields or spin–orbit coupling. The free electrons' damping isn't calculated, but taken as 0.1 eV. The transitions between bands are smeared by 0.1 eV, and their lifetimes, which would smooth peaks and dips, are left out.", "A reflectance is a flat surface's at normal incidence, and the colour is that of its mirror reflection in daylight. They and ε are means over polarisations. The film is free-standing and has that mean ε, and the sunlight is AM1.5G. The sphere is far smaller than the wavelength, and a value for a range is a mean over photon energy.", "The lowest plasmon is taken as the first energy at which ε₁ rises through zero with an ε₂ under 2, or under 5 if that zero is sharp. The strongest peak of energy loss can lie far higher. Over 8 eV ε₁ often grazes zero, so the plasmon can be many eV wide, and another zero could have counted. Its energy hasn't been tested against measurement."], "values": {"unscreened_plasma_energy_of_free_electrons_eV": 4.97, "polarisation_of_plasmon_and_onset": "none, as they are those of the mean ε", "lowest_plasmon_eV": 17.43, "interband_onset_eV": null, "reflectance_percent": {"450 nm": 39, "550 nm": 51, "633 nm": 55, "650 nm": 56}, "permittivity_at_633_nm": {"ε1": -4.1, "ε2": 10}, "interband_ε2": {"0.5 eV": 48, "0.75 eV": 32, "1 eV": 24, "1.25 eV": 20, "1.5 eV": 13, "2 eV": 9.6, "3 eV": 6.7, "5 eV": 7.8}, "plasmonic_quality_−ε1/ε2_at_633_nm": 0.4, "colour_CIELAB": {"L*": 76, "a*": -1, "b*": 13, "C*": 13}, "sunlight_absorbed_by_an_opaque_piece_percent": 40, "daylight_through_a_10_nm_film_percent": 40, "width_of_hyperbolic_range_eV": 0.0, "absorption_of_a_small_sphere_in_water_um2_per_um3": {"400 to 700 nm": 28, "700 to 1350 nm": 7.0}, "mean_interband_ε2_from_800_to_2500_nm": 25}, "structure": {"origin_choice": 2, "cell": {"a": 3.87, "c": 9.582}, "sites": [["Ca", "2c", 0.25, 0.25, 0.2447], ["Ni", "2a", 0.75, 0.25, 0], ["Ni", "2c", 0.25, 0.25, 0.6328], ["Si", "2b", 0.75, 0.25, 0.5], ["P", "2c", 0.25, 0.25, 0.8701]], "relaxed_in": "r²SCAN", "starting_structure": "a calculated one, made by putting other elements into a structure from the Materials Project or the Crystallography Open Database and relaxing it with the learned potential PET-OMat"}, "ground_state": {"method": "r²SCAN", "program": "dft", "energy_above_hull_meV_per_atom": 13, "magnetic_order": "none"}, "notes_on_the_results": {"notes": ["The mean ε₁ first rises through zero at 2.97 eV, but with an ε₂ of 7.0 that is too damped to count as a plasmon. The lowest zero that is sharp, or has little loss, is the plasmon at 17.43 eV.", "Up to 8 eV, the mean ε₂ of the transitions between bands has a local peak of 8.0 at 4.4 eV. It is already over 1 at 0.3 eV, the lowest energy that is looked at, so no onset is given. A clear window, in which it stays under 1 just above the plasmon, is looked for only where the plasmon lies under 5 eV.", "At 633 nm, by axis, ε is −1.3 + 12i across c and −9.7 + 7.3i along c. Depending on the polarisation, it reflects 47% across c and 71% along c, a contrast of 24 points.", "The absorption of a small sphere of it in water has no strong, clear peak between 0.5 and 5 eV. The sphere's plasmon needs ε₁ near −3.5 and a small ε₂.", "From 5.08 eV to 5.70 eV, ε₁ is negative for one polarisation and positive for another, and that is the widest of several such stretches. But to count as hyperbolic it has to be larger in size than ε₂ in both, and no such range is 0.05 eV wide. Within that stretch it comes nearest at 5.52 eV, where ε is 1.6 + 7.3i across c and −0.70 + 6.4i along c."]}, "run_times": {"this_property": ["r²SCAN single point with independent-particle optics (10 atoms, 384 k-points, 192-point k-mesh for the optics, 133 bands, k·p interpolation between the k-points): 81 s on 4 vCPUs (AMD EPYC)."]}}